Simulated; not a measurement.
{"defect": "interstitial O", "place": "1.7 Å into the amorphous HfO₂ from interface 2, amorphous In₂O₃ over amorphous HfO₂", "stack": "amorphous HfO₂ on amorphous In₂O₃", "series": ["interstitial O in a stack of amorphous HfO₂ on amorphous In₂O₃, by its depth at interface 2, amorphous In₂O₃ over amorphous HfO₂"], "model": "The clean cell has 250 atoms and is 11.0 × 11.0 Å in the plane. It repeats 14 Å of amorphous In₂O₃ and 12 Å of amorphous HfO₂, with no vacuum. The periodic stack has 14 Å of amorphous In₂O₃ and 12 Å of amorphous HfO₂, with two abrupt interfaces and no hydrogen. Both glasses were melted and quenched together, with walls to keep their cations from mixing, on the learned potential NEP89, and then annealed on the learned potential PET-MAD, while a restraint kept the layers from polarising along the normal. This one was chosen from 8 that r²SCAN relaxed, by their energies, gaps, built-in fields and odd coordinations. r²SCAN aged it by keeping whichever of 420 local disturbances lowered it without ordering the glass further, and relaxed its atoms and its period at a fixed area. It is one model of many possible local structures.", "method": "Plane-wave PAW DFT in our DFT code, with waves that fade out about a cutoff of 510 eV and end at 561, the one k-point (¼, ¼, ¼) and 0.01 eV of Gaussian smearing. The meta-GGA r²SCAN and the screened hybrid HSE06 each relaxed all the atoms, at a fixed lattice. The learned potential PET-MAD, which knows no charge, relaxed 78 starts near this site and proposed 32 forms. Rough neutral single points, and then the relaxed states' orbitals, suggested which charges could be stable with the Fermi level between about -0.2 and 3.6 eV on HSE06's scale below. No charge past ±4 was tried, nor past ±2 in a cell that differs from the clean one only by an O atom or an added H. r²SCAN relaxed the likeliest forms, and some that were built by rule, with the charge +2, +1, 0, −1 or −2. In each charge that it held, it also relaxed any new form among the lowest two that another learned potential found from those forms and 32 or more distortions. That search had two rounds, whose starts and forms are counted together, repeats included. The second had more and other distortions, and handed up to twice as many forms to r²SCAN. HSE06 relaxed the lowest of them and further starts, with the charge +2, +1, 0, −1 or −2. Each charge's lowest state was then solved again, in every functional, with a free spin and a search for lower electronic states. A charge counts only if it stays at the defect. Its periodic images are removed by this study's own solution of Komsa and Pasquarello's model, with a Gaussian charge and a fitted dipole between layers of calculated permittivity, lined up at the far atoms. As a check, HSE06 relaxed each state again in a cell of twice the area, without that search. A layer's band edges are calculated apart, in the same functional on a k-mesh, and lined up by the potential at its inner atoms. They are the bulk material's, and lack a thin layer's confinement, though a monolayer's are those of the lone sheet. A crystal's have r²SCAN's shift from spin–orbit coupling, which nothing else has, and a glass's lie in the tails of its bands. No energy has vibrations or temperature.", "known_errors": "Against 10 measured levels of dangling bonds at Si and SiC under SiO₂, HSE06 was 0.58 eV off on average (28% of the gap). That failed our check, as it did no better between like cases than predicting no change. On Si its +1/0 levels were on average 0.31 eV too low (28%), and its 0/−1 levels 0.13 eV too high (12%). Against 46 measured levels of main-group defects in bulk crystals, placed in the middle of such stacks' channels, HSE06 gave a value for 43, and was 0.13 eV off on average (7% of the gap). That missed our marks, but beat predicting no change between like cases. Against 24 measured levels of transition metals placed likewise, HSE06 was 0.18 eV off on average (13% of the gap). That passed our check. Against 9 measured levels in insulators, which are less surely assigned, HSE06 gave a value for 7, and was 0.54 eV off on average (8% of the insulator's calculated gap), mostly too low. That missed our marks, but beat predicting no change between like cases. Against 36 measured valence offsets at insulators, HSE06 was 0.73 eV off on average (36% of their size), mostly too low. That missed our marks, but beat predicting no change between like cases. HSE06's isotropic hyperfine couplings were a median of 22% from 9 measured ones. That missed our marks, but beat predicting no change between like cases. A 4×4 k-mesh moved r²SCAN's formation energies of seven defects by up to 0.03 eV (about 1%) in a stack on Si that is 12 Å wide, and a Si vacancy's by 0.18 eV (about 5%) in one of 11 Å. The search for forms had one round unless the method says two, and it can miss a lower one, above all in a glass. After one round, a harder search put some charge over 0.1 eV lower in r²SCAN in 18 of 70 random defects, by 0.55 eV on average (19% of those formation energies) and up to 1.3. After two, a third round did so in 8 of 50 others, by 0.47 eV on average (23% of those formation energies) and up to 1.0. A state with fewer than two unpaired electrons had our DFT code's light search for lower electronic states, and its standard one lowered none of 180 such states. In 139 defects, VASP's r²SCAN levels on the same structures differed by 0.02 eV on average (0.8% of the first layer's HSE06 gap).", "notes": ["In charge −1 the atoms ended in different forms in HSE06 and r²SCAN, so part of their difference is one of structure.", "In HSE06's charge −2 the stack has rebonded well beyond the defect, and an atom over 5 Å away has moved by over 1 Å. Its energy and levels include that rearrangement.", "In HSE06's charge −1 and −2 the added atom has pushed one of the stack's own over 2 Å away. The place given is the added atom's, and the trap may lie several Å from it.", "A cell of twice the area moves HSE06's energy of charge −2 by +0.38 eV, so the values aren't converged to better than that.", "In a cell of twice the area, charge 0 and −2 relaxed to other bonds, which is part of its change there.", "In HSE06's charge +2 and −1 the atoms that have moved or rebonded reach nearly or right across the cell, so that form may need its own periodic images. ", "The defect may have further levels in its own layer's wider gap, since a charge whose orbital lies in the bands of amorphous In₂O₃ can't be kept on it here.", "In charge +2 it lies 0.0 Å into the amorphous In₂O₃ from interface 2, amorphous In₂O₃ over amorphous HfO₂.", "In charge +1 it lies 0.3 Å into the amorphous In₂O₃ from interface 2, amorphous In₂O₃ over amorphous HfO₂.", "At a level outside the gap of amorphous In₂O₃, one of the two charges would in time give its carrier to those bands. It stays at the defect here, since this thin cell's gap is wider or its own atoms hold it."], "conventions": "Edges, levels and orbitals count from each functional's own valence edge of amorphous In₂O₃, where that layer comes nearest to the defect. A formation energy has the Fermi level there, and exchanges atoms with O₂ molecules. Atoms keep their numbers in the clean stack. The near atoms' places count from the defect's centre, with z across the layers. Each is at its periodic image nearest that, so a bond may cross the cell's edge. An IAO charge is an atom's charge in our DFT code's intrinsic atomic orbitals. A distortion includes any shift of whole layers against each other, which so small a cell can exaggerate.", "band_edges_eV": {"HSE06": {"amorphous In₂O₃": {"valence": 0.0, "conduction": 2.04}, "amorphous HfO₂": {"valence": -0.01, "conduction": 5.54}}, "HISS": {"amorphous In₂O₃": {"valence": 0.0, "conduction": 2.96}, "amorphous HfO₂": {"valence": -0.03, "conduction": 6.32}}, "TASK": {"amorphous In₂O₃": {"valence": 0.0, "conduction": 2.02}, "amorphous HfO₂": {"valence": -0.01, "conduction": 5.31}}, "r²SCAN": {"amorphous In₂O₃": {"valence": 0.0, "conduction": 1.12}, "amorphous HfO₂": {"valence": 0.03, "conduction": 4.47}}}, "lowest held charges as the Fermi level rises through the gap of amorphous In₂O₃": {"HSE06": ["+2", "0", "−2"], "HISS": ["+2", "−2"], "TASK": ["+2", "0", "−2"], "r²SCAN": ["+2", "0", "−2"]}, "charge_transition_levels": [{"charges": "+2/+1", "eV": {"HSE06": 1.66, "HISS": 2.06, "TASK": 0.82, "r²SCAN": 0.86}, "against amorphous In₂O₃": {"in the gap": ["HSE06", "HISS", "TASK", "r²SCAN"]}, "in_HSE06": {"both_charges_can_be_the_lowest": false, "mass_weighted_distortion_angstrom_root_u": 20.6, "note": "The two charges differ in their bonds, so the distortion and any relaxation energy include that rebonding, which may have a barrier.", "from the edges of amorphous In₂O₃, eV": {"over_valence": 1.66, "under_conduction": 0.38}, "from the edges of amorphous HfO₂, eV": {"under_conduction": 3.89}}}, {"charges": "+2/0", "eV": {"HSE06": 1.57, "HISS": 2.1, "TASK": 0.7, "r²SCAN": 0.74}, "against amorphous In₂O₃": {"in the gap": ["HSE06", "HISS", "TASK", "r²SCAN"]}, "in_HSE06": {"both_charges_can_be_the_lowest": true, "mass_weighted_distortion_angstrom_root_u": 23.2, "note": "The two charges differ in their bonds, so the distortion and any relaxation energy include that rebonding, which may have a barrier.", "from the edges of amorphous In₂O₃, eV": {"over_valence": 1.57, "under_conduction": 0.46}, "from the edges of amorphous HfO₂, eV": {"over_valence": 1.59, "under_conduction": 3.97}}}, {"charges": "+1/0", "eV": {"HSE06": 1.49, "HISS": 2.14, "TASK": 0.57, "r²SCAN": 0.63}, "against amorphous In₂O₃": {"in the gap": ["HSE06", "HISS", "TASK", "r²SCAN"]}, "in_HSE06": {"both_charges_can_be_the_lowest": false, "mass_weighted_distortion_angstrom_root_u": 23.0, "note": "The two charges differ in their bonds, so the distortion and any relaxation energy include that rebonding, which may have a barrier.", "from the edges of amorphous In₂O₃, eV": {"over_valence": 1.49, "under_conduction": 0.55}, "from the edges of amorphous HfO₂, eV": {"over_valence": 1.5, "under_conduction": 4.05}, "eV in a cell of twice the area": 1.49}}, {"charges": "0/−1", "against amorphous In₂O₃": {"over the conduction edge": ["HSE06", "r²SCAN"], "in the gap": ["HISS", "TASK"]}, "in_HSE06": {"both_charges_can_be_the_lowest": false, "mass_weighted_distortion_angstrom_root_u": 33.1, "note": "The two charges differ in their bonds, so the distortion and any relaxation energy include that rebonding, which may have a barrier.", "from the edges of amorphous In₂O₃, eV": {"under_conduction": -0.1}, "from the edges of amorphous HfO₂, eV": {"over_valence": 2.14, "under_conduction": 3.41}}}, {"charges": "0/−2", "eV": {"HSE06": 1.63, "HISS": 1.98, "TASK": 1.05, "r²SCAN": 0.91}, "against amorphous In₂O₃": {"in the gap": ["HSE06", "HISS", "TASK", "r²SCAN"]}, "in_HSE06": {"both_charges_can_be_the_lowest": true, "mass_weighted_distortion_angstrom_root_u": 35.4, "note": "The two charges differ in their bonds, so the distortion and any relaxation energy include that rebonding, which may have a barrier.", "from the edges of amorphous In₂O₃, eV": {"over_valence": 1.63, "under_conduction": 0.4}, "from the edges of amorphous HfO₂, eV": {"over_valence": 1.65, "under_conduction": 3.91}, "eV in a cell of twice the area": 1.8}}, {"charges": "−1/−2", "against amorphous In₂O₃": {"in the gap": ["HSE06", "HISS", "TASK", "r²SCAN"]}, "in_HSE06": {"both_charges_can_be_the_lowest": false, "mass_weighted_distortion_angstrom_root_u": 12.8, "note": "The two charges differ in their bonds, so the distortion and any relaxation energy include that rebonding, which may have a barrier.", "from the edges of amorphous In₂O₃, eV": {"under_conduction": 0.9}, "from the edges of amorphous HfO₂, eV": {"over_valence": 1.15, "under_conduction": 4.41}, "at the fixed atoms of charge −1": {"vertical_level_eV": 2.99, "relaxation_energy_eV": 1.85}}}], "U = E(q+1) + E(q−1) − 2E(q), in eV, by q": {"+1": {"HSE06": -0.17, "HISS": 0.08, "TASK": -0.25, "r²SCAN": -0.23}}, "charge_states": [{"charge": "+2", "formation_energy_eV": {"HSE06": -2.21, "HISS": -3.18, "r²SCAN": -0.83}, "in_HSE06": {"net_spin_moment_mu_B": 0, "atoms": [{"atom": "O251", "bonds_angstrom": {"O248": 1.413, "In6": 2.163, "In42": 2.464}, "bond_angles_degrees": [97.9, 104.9, 155.5], "iao_charge": -0.43}, {"atom": "In6", "bonds_angstrom": {"O244": 2.068, "O215": 2.08, "O196": 2.16, "O251": 2.163, "O195": 2.242}, "iao_charge": 1.2, "iao_charge_in_the_clean_stack": 1.22}, {"atom": "O248", "bonds_angstrom": {"O251": 1.413, "O100": 1.416}, "bond_angles_degrees": [106.9], "iao_charge": -0.02, "iao_charge_in_the_clean_stack": -0.84}, {"atom": "In19", "bonds_angstrom": {"O92": 2.067, "O58": 2.133, "O101": 2.14, "O125": 2.147, "O213": 2.204}, "iao_charge": 1.22, "iao_charge_in_the_clean_stack": 1.22}, {"atom": "O209", "bonds_angstrom": {"In28": 2.098, "In36": 2.122, "In42": 2.232, "In27": 2.412}, "bond_angles_degrees": [84.7, 94.1, 94.5, 122.7, 129.6, 132.6], "iao_charge": -0.81, "iao_charge_in_the_clean_stack": -0.81}, {"atom": "In24", "bonds_angstrom": {"O107": 2.064, "O202": 2.1, "O84": 2.163, "O68": 2.167, "O174": 2.252}, "iao_charge": 1.23, "iao_charge_in_the_clean_stack": 1.22}, {"atom": "O61", "bonds_angstrom": {"In5": 2.139, "In7": 2.269, "In51": 2.295, "In12": 2.346}, "bond_angles_degrees": [90.1, 95.4, 100.7, 101.8, 121.2, 138.9], "iao_charge": -0.82, "iao_charge_in_the_clean_stack": -0.83}, {"atom": "In36", "bonds_angstrom": {"O94": 2.085, "O82": 2.085, "O209": 2.122, "O114": 2.15, "O176": 2.184}, "iao_charge": 1.23, "iao_charge_in_the_clean_stack": 1.21}], "new_bonds_angstrom": {"In2–O216": 2.43, "In6–O195": 2.24, "In6–O251": 2.16, "In28–O125": 2.29, "In42–O209": 2.23, "In42–O251": 2.46, "In51–O61": 2.3, "O100–O248": 1.42, "Hf138–O227": 2.52, "Hf152–O175": 2.54, "Hf168–O244": 2.47, "O248–O251": 1.41}, "broken_bonds_angstrom": {"In6–O248": 2.74, "In19–O209": 3.1, "In24–O61": 3.03, "In36–O248": 3.79, "In39–O125": 3.3, "In42–O81": 2.88, "In42–O248": 3.14, "In51–O83": 2.89}, "largest_move_of_a_host_atom_angstrom": {"beyond": 0.59}, "included_correction_for_periodic_images_eV": 0.12, "near_atoms_angstrom": {"O196": [-0.67, 0.43, -0.47], "Hf160": [0.84, 1.29, -1.53], "Hf136": [-1.2, -1.42, -1.28], "O199": [2.53, -0.33, -0.76], "O198": [0.6, -0.7, -2.55], "O118": [0.35, -2.62, -0.76], "In6": [-2.48, 1.35, 0.27], "O251": [-1.03, 2.04], "O81": [2.08, 2.09], "O72": [-2.12, -2.08, 0.43], "In36": [0.24, -0.35, 3.09], "O94": [1.99, 0.59, 2.48], "O176": [0.55, -2.34, 2.26], "In40": [3.01, -0.85, 1.29], "Hf135": [2.02, -2.09, -1.75], "O195": [-3.23, -0.32, -1.02], "O246": [0.04, 3.24, -1.24], "In42": [1.22, 2.64, 2.54], "O82": [-1.63, -1.19, 3.47], "O215": [-3.7, 0.32, 1.6], "O244": [-2.47, 3.16, -0.73], "O248": [-1.92, 2.73, 2.58], "O209": [0.18, 1.49, 4.15], "O100": [-1.93, 4.08, 2.16], "O114": [0.83, -1.19, 4.97], "O92": [4.12, 4.04], "In28": [-1.35, 2.31, 5.33], "In27": [0.95, 0.53, 6.22], "O213": [2.81, 5.77], "In19": [1.89, 3.52, 5.74], "O125": [0.36, 2.5, 6.84], "O101": [3.69, 4.58, 5.27], "O58": [1.77, 4.99, 7.29], "O68": [-4.6, -2.75, -9.38], "O174": [-2.81, -4.87, -9.81], "In51": [5.42, -4.78, 9.97], "In7": [-2.86, -3.32, 11.66], "In24": [-4.29, -3.9, -11.19], "O202": [-4.74, -2.1, -12.18], "O84": [-2.54, -3.87, -12.47], "In5": [5.11, -2.37, 12.42], "O107": [5.31, -5.39, -11.41], "O61": [-4.89, -4.23, 12.09], "In12": [5.22, 4.75, 12.9]}}, "higher_forms_without_the_electronic_search": {"HSE06": [{"eV_higher": 0.16, "net_spin_moment_mu_B": 0, "new_bonds_angstrom": {"In6–O100": 2.32, "In6–O251": 2.31, "In28–O125": 2.24, "In42–O251": 2.24, "In43–O248": 2.23, "In51–O61": 2.31, "O100–O248": 1.43, "Hf152–O248": 2.18, "O209–O251": 1.47}, "broken_bonds_angstrom": {"In6–O248": 3.36, "In19–O209": 4.25, "In24–O61": 3.03, "In27–O209": 3.5, "In32–O58": 2.57, "In36–O248": 5.06, "In39–O125": 3.38, "In42–O248": 3.91, "In43–O100": 3.12, "In51–O83": 2.8}}], "r²SCAN": [{"eV_higher": 0.12, "net_spin_moment_mu_B": 0, "new_bonds_angstrom": {"In6–O100": 2.31, "In6–O195": 2.48, "In6–O251": 2.32, "In16–O74": 2.49, "In28–O125": 2.24, "In36–O251": 2.31, "In42–O251": 2.26, "In43–O248": 2.24, "In51–O61": 2.31, "O100–O248": 1.46, "Hf152–O248": 2.19, "O209–O251": 1.51}, "broken_bonds_angstrom": {"In6–O248": 3.37, "In19–O209": 4.26, "In24–O61": 3.02, "In27–O209": 3.5, "In32–O58": 2.65, "In36–O248": 5.04, "In39–O125": 3.4, "In42–O248": 3.89, "In43–O100": 3.14, "In51–O83": 2.8}}, {"eV_higher": 0.2, "net_spin_moment_mu_B": 0, "new_bonds_angstrom": {"In6–O195": 2.31, "In6–O251": 2.21, "In28–O125": 2.2, "In36–O251": 2.26, "In51–O61": 2.31, "Hf138–O215": 2.41, "O209–O248": 1.45, "O248–O251": 1.43}, "broken_bonds_angstrom": {"In6–O248": 3.16, "In19–O209": 3.49, "In24–O61": 3.03, "In27–O209": 2.85, "In36–O248": 2.71, "In39–O125": 3.31, "In51–O83": 2.84}}, {"eV_higher": 0.31, "net_spin_moment_mu_B": 0, "new_bonds_angstrom": {"In6–O65": 2.39, "In6–O100": 2.29, "In6–O195": 2.48, "In6–O251": 2.23, "In28–O125": 2.35, "In36–O251": 2.37, "In42–O209": 2.17, "In43–O248": 2.17, "In51–O61": 2.31, "O100–O248": 1.45, "Hf138–O227": 2.6, "Hf152–O175": 2.5, "O196–O251": 1.47}, "broken_bonds_angstrom": {"In6–O196": 2.93, "In6–O248": 3.23, "In14–O77": 2.8, "In19–O209": 3.2, "In24–O61": 3.02, "In36–O248": 3.93, "In39–O125": 3.36, "In42–O81": 2.95, "In43–O100": 3.01, "In51–O83": 2.88}}, {"eV_higher": 0.56, "net_spin_moment_mu_B": 0, "new_bonds_angstrom": {"In6–O195": 2.21, "In6–O251": 2.2, "In35–O101": 2.43, "In36–O251": 2.39, "O100–O248": 1.46, "Hf138–O215": 2.57, "Hf152–O175": 2.4, "O248–O251": 1.43}, "broken_bonds_angstrom": {"In6–O248": 2.69, "In9–O94": 2.88, "In14–O77": 2.99, "In36–O248": 3.15, "O100–Hf152": 3.1}}]}}, {"charge": "+1", "formation_energy_eV": {"HSE06": -0.56, "HISS": -1.12, "r²SCAN": 0.03}, "in_HSE06": {"atoms": [{"atom": "O251", "bonds_angstrom": {"O248": 1.297, "In36": 2.31, "In6": 2.317}, "bond_angles_degrees": [89.9, 109.0, 151.6], "iao_charge": -0.21}, {"atom": "O248", "bonds_angstrom": {"O251": 1.297, "In42": 2.204}, "bond_angles_degrees": [125.9], "iao_charge": -0.17, "iao_charge_in_the_clean_stack": -0.84}, {"atom": "In6", "bonds_angstrom": {"O244": 2.031, "O215": 2.115, "O196": 2.188, "O195": 2.21, "O251": 2.317}, "iao_charge": 1.2, "iao_charge_in_the_clean_stack": 1.22}, {"atom": "In19", "bonds_angstrom": {"O92": 2.041, "O58": 2.165, "O101": 2.188, "O125": 2.209, "O213": 2.226}, "iao_charge": 1.22, "iao_charge_in_the_clean_stack": 1.22}, {"atom": "O209", "bonds_angstrom": {"In28": 2.052, "In36": 2.162, "In27": 2.229}, "bond_angles_degrees": [93.6, 97.5, 121.2], "iao_charge": -0.83, "iao_charge_in_the_clean_stack": -0.81}, {"atom": "In36", "bonds_angstrom": {"O94": 2.1, "O82": 2.137, "O114": 2.151, "O209": 2.162, "O176": 2.217, "O251": 2.31}, "iao_charge": 1.2, "iao_charge_in_the_clean_stack": 1.21}], "new_bonds_angstrom": {"In6–O195": 2.21, "In6–O251": 2.32, "In36–O251": 2.31, "Hf138–O215": 2.48, "Hf154–O234": 2.55, "O248–O251": 1.3}, "broken_bonds_angstrom": {"In6–O248": 2.65, "In19–O209": 2.7, "In36–O248": 3.0}, "largest_move_of_a_host_atom_angstrom": {"within 5 Å": 0.85, "beyond": 0.26}, "hirshfeld_spins": {"O248": 0.52, "O251": 0.42}, "hyperfine_couplings_MHz": [{"atom": "O248", "isotope": "O-17", "isotropic": -54.0, "principal_values": [-251.4, 42.2, 47.1]}, {"atom": "O251", "isotope": "O-17", "isotropic": -44.0, "principal_values": [-200.2, 31.2, 36.8]}, {"atom": "In42", "isotope": "In-115", "isotropic": -57.6, "principal_values": [-60.6, -56.6, -55.7]}, {"atom": "In36", "isotope": "In-115", "isotropic": -15.0, "principal_values": [-16.1, -15.3, -13.6]}], "localised_orbitals": [{"eV": 2.98, "spin": "down", "filling": 0.0, "share_on_the_near_atoms": 0.95, "largest_shares": {"O248": 0.49, "O251": 0.39}}], "included_correction_for_periodic_images_eV": 0.04, "near_atoms_angstrom": {"O196": [-0.82, 0.56, -0.6], "Hf160": [0.78, 1.34], "Hf136": [-1.27, -1.35, -1.27], "O251": [-1.11, 1.07, 1.96], "O199": [2.46, -0.72], "O248": [-0.42, 2.09, 1.55], "O118": [-2.51, -0.77], "O198": [0.57, -0.63, -2.56], "O81": [1.99, 2.14, -0.04], "O72": [-2.15, -1.93, 0.5], "In6": [-2.64, 1.43, 0.26], "In36": [0.26, -0.31, 3.21], "Hf135": [1.95, -2.04], "O176": [0.55, -2.32, 2.32], "O94": [2.07, 0.55, 2.59], "In40": [2.98, -0.9, 1.33], "O195": [-3.34, -0.26, -0.98], "O246": [0.13, 3.36, -1.3], "In42": [1.6, 2.64, 2.24], "O244": [3.19, -0.7], "O82": [-1.64, -1.19, 3.63], "O215": [-3.97, 0.53, 1.64], "O209": [0.31, 1.46, 4.45], "O114": [0.82, -1.25, 5.06], "O92": [1.05, 4.0, 3.79], "In28": [-1.39, 2.19, 5.33], "In27": [1.03, 0.49, 6.32], "O213": [2.92, 1.4, 5.81], "In19": [1.91, 3.36, 5.53], "O125": [0.73, 2.47, 7.18], "O101": [3.77, 4.42, 5.12], "O58": [1.75, 4.93, 7.01]}}, "change of HSE06's formation energy in a cell of twice the area, eV": 0.03, "higher_forms_without_the_electronic_search": {"r²SCAN": [{"new_bonds_angstrom": {"In6–O195": 2.24, "In36–O251": 2.23, "In42–O251": 2.32, "Hf138–O215": 2.49, "O248–O251": 1.33}, "broken_bonds_angstrom": {"In36–O248": 2.89, "In42–O248": 3.29}}, {"eV_higher": 0.38, "new_bonds_angstrom": {"In6–O100": 2.21, "Hf136–O251": 2.37, "Hf138–O227": 2.55, "Hf152–O175": 2.41, "Hf160–O251": 2.16, "O196–O251": 1.45}, "broken_bonds_angstrom": {"In6–O196": 2.51, "In19–O209": 2.65}}]}}, {"charge": "0", "formation_energy_eV": {"HSE06": 0.93, "HISS": 1.02}, "in_HSE06": {"net_spin_moment_mu_B": 0, "atoms": [{"atom": "O251", "bonds_angstrom": {"O196": 1.458, "Hf160": 2.145, "Hf136": 2.22}, "bond_angles_degrees": [70.5, 73.1, 102.0], "iao_charge": -0.4}, {"atom": "In36", "bonds_angstrom": {"O248": 2.086, "O94": 2.126, "O82": 2.129, "O176": 2.147, "O114": 2.237}, "iao_charge": 1.21, "iao_charge_in_the_clean_stack": 1.21}, {"atom": "O209", "bonds_angstrom": {"In28": 2.082, "In27": 2.174, "In19": 2.214, "In42": 2.31}, "bond_angles_degrees": [89.4, 90.2, 96.3, 106.3, 116.0, 146.4], "iao_charge": -0.81, "iao_charge_in_the_clean_stack": -0.81}, {"atom": "In42", "bonds_angstrom": {"O234": 2.088, "O92": 2.167, "O248": 2.177, "O189": 2.217, "O94": 2.222, "O209": 2.31}, "iao_charge": 1.21, "iao_charge_in_the_clean_stack": 1.22}, {"atom": "O81", "bonds_angstrom": {"Hf160": 2.008, "Hf170": 2.076, "Hf148": 2.206}, "bond_angles_degrees": [97.6, 108.0, 109.4], "iao_charge": -0.74, "iao_charge_in_the_clean_stack": -0.77}], "new_bonds_angstrom": {"In6–O65": 2.41, "In6–O100": 2.23, "In42–O209": 2.31, "Hf136–O251": 2.22, "Hf152–O175": 2.41, "Hf160–O251": 2.15, "Hf168–O244": 2.45, "O196–O251": 1.46}, "broken_bonds_angstrom": {"In36–O209": 2.8, "In42–O81": 2.88}, "largest_move_of_a_host_atom_angstrom": {"within 5 Å": 0.63, "beyond": 0.59}, "included_correction_for_periodic_images_eV": 0.0, "near_atoms_angstrom": {"O251": [0.0, 0.0, 0.0], "O196": [-1.1, 0.75, -0.59], "Hf160": [0.86, 1.28, -1.49], "Hf136": [-1.26, -1.22], "O198": [0.58, -0.67, -2.52], "O199": [2.61, -0.35, -0.79], "O118": [0.35, -2.67, -0.8], "O248": [-0.74, 1.53, 2.28], "In36": [0.14, -0.27, 2.86], "O72": [-1.99, 0.51], "O81": [2.1, 2.09, -0.14], "O176": [0.52, -2.28, 2.19], "In6": [-2.39, 1.1], "O94": [2.06, 2.6], "Hf135": [-2.09, -1.75], "In40": [3.02, -0.82, 1.3], "O246": [0.09, 3.27, -1.28], "In42": [1.13, 2.62, 2.51], "O82": [-1.66, -1.19, 3.54], "Hf148": [3.98, 1.26, -0.95], "O234": [0.7, 4.09, 1.09], "Hf170": [2.15, 4.15, -0.39], "O209": [0.54, 1.87, 4.62], "O114": [0.79, -1.05, 4.85], "O189": [3.16, 3.45, 2.19], "In28": [-1.43, 2.23, 5.19], "O92": [0.96, 4.34, 3.83], "In27": [0.56, 6.28], "In19": [1.76, 3.47, 5.54]}}, "change of HSE06's formation energy in a cell of twice the area, eV": 0.04, "higher_forms_without_the_electronic_search": {"r²SCAN": [{"eV_higher": 0.24, "net_spin_moment_mu_B": 0, "new_bonds_angstrom": {"In2–O216": 2.24, "In6–O195": 2.4, "In6–O251": 2.21, "In14–O248": 2.39, "In28–O248": 2.17, "In36–O251": 2.2, "In42–O209": 2.31, "O248–O251": 1.49}, "broken_bonds_angstrom": {"In6–O248": 2.7, "In36–O248": 2.83, "In42–O248": 3.43}}, {"eV_higher": 0.39, "net_spin_moment_mu_B": 0, "new_bonds_angstrom": {"O118–O251": 1.48, "Hf135–O251": 2.26, "Hf136–O251": 2.12}}, {"eV_higher": 0.49, "net_spin_moment_mu_B": 0, "new_bonds_angstrom": {"In6–O195": 2.32, "In6–O251": 2.14, "In36–O251": 2.17, "Hf138–O215": 2.48, "O248–O251": 1.49}, "broken_bonds_angstrom": {"In36–O248": 2.96}}, {"eV_higher": 0.56, "net_spin_moment_mu_B": 0, "new_bonds_angstrom": {"In40–O251": 2.24, "Hf135–O251": 2.31, "Hf160–O251": 2.3, "O199–O251": 1.5}, "broken_bonds_angstrom": {"Hf160–O199": 2.95}}]}}, {"charge": "−1", "formation_energy_eV": {"HSE06": 3.07, "HISS": 3.44}, "in_HSE06": {"atoms": [{"atom": "O251", "bonds_angstrom": {"Hf160": 2.033, "Hf136": 2.129, "In6": 2.178}, "bond_angles_degrees": [106.3, 106.6, 120.2], "iao_charge": -0.81}, {"atom": "O244", "bonds_angstrom": {"In6": 2.159, "Hf167": 2.187, "Hf143": 2.317}, "bond_angles_degrees": [96.3, 112.4, 140.6], "iao_charge": -0.59, "iao_charge_in_the_clean_stack": -0.81}, {"atom": "O246", "bonds_angstrom": {"Hf160": 2.156, "Hf143": 2.167, "Hf167": 2.333, "Hf170": 2.7}, "bond_angles_degrees": [82.6, 89.1, 96.4, 108.6, 143.8, 147.7], "iao_charge_in_the_clean_stack": -0.8}, {"atom": "In2", "bonds_angstrom": {"O67": 2.045, "O54": 2.119, "O223": 2.174, "O216": 2.277, "O122": 2.295, "O73": 2.325}, "iao_charge": 1.25, "iao_charge_in_the_clean_stack": 1.25}, {"atom": "O79", "bonds_angstrom": {"In8": 2.129, "In4": 2.136, "In48": 2.143}, "bond_angles_degrees": [103.3, 109.2, 119.2], "iao_charge": -0.82, "iao_charge_in_the_clean_stack": -0.79}, {"atom": "In13", "bonds_angstrom": {"O60": 2.036, "O185": 2.051, "O84": 2.091, "O56": 2.129, "O174": 2.15}, "iao_charge": 1.17, "iao_charge_in_the_clean_stack": 1.19}, {"atom": "O90", "bonds_angstrom": {"In38": 2.092, "Hf146": 2.203}, "bond_angles_degrees": [104.6, 107.7, 108.9], "iao_charge": -0.83, "iao_charge_in_the_clean_stack": -0.81}, {"atom": "In28", "bonds_angstrom": {"O74": 2.096, "O216": 2.098, "O209": 2.11, "O122": 2.232, "O248": 2.279}, "iao_charge": 1.22, "iao_charge_in_the_clean_stack": 1.22}], "new_bonds_angstrom": {"In2–O216": 2.28, "In6–O251": 2.18, "In13–O174": 2.15, "In28–O248": 2.28, "In35–O101": 2.47, "In42–O209": 2.19, "O118–Hf165": 2.29, "Hf137–O196": 2.04, "Hf138–O227": 2.31, "Hf148–O172": 2.59, "Hf151–O196": 2.21, "Hf157–O195": 2.08, "Hf160–O251": 2.03, "Hf161–O183": 2.16, "Hf162–O219": 2.15, "Hf169–O218": 2.45, "Hf170–O189": 2.62}, "broken_bonds_angstrom": {"In2–O79": 3.03, "In13–O90": 2.99, "In28–O67": 3.22, "In36–O209": 2.79, "In42–O81": 2.88, "O118–Hf154": 2.87, "O129–Hf131": 3.47, "Hf136–O195": 3.8, "Hf137–O193": 3.4, "Hf157–O181": 3.66, "Hf160–O196": 3.93, "Hf161–O172": 2.95, "Hf162–O187": 3.0, "Hf169–O183": 3.45}, "largest_move_of_a_host_atom_angstrom": {"within 5 Å": 2.25, "beyond": 0.96}, "hirshfeld_spins": {"O244": 0.53, "O246": 0.41}, "hyperfine_couplings_MHz": [{"atom": "O244", "isotope": "O-17", "isotropic": -66.1, "principal_values": [-252.1, 25.8, 28.1]}, {"atom": "O246", "isotope": "O-17", "isotropic": -72.5, "principal_values": [-215.5, -1.1, -0.8]}, {"atom": "O65", "isotope": "O-17", "isotropic": -6.1, "principal_values": [-12.1, -3.1, -3.0]}, {"atom": "O236", "isotope": "O-17", "isotropic": -2.6, "principal_values": [-6.4, -0.7, -0.7]}], "localised_orbitals": [{"eV": 2.73, "spin": "down", "filling": 0.0, "share_on_the_near_atoms": 0.88, "largest_shares": {"O244": 0.48, "O246": 0.36}}], "included_correction_for_periodic_images_eV": 0.0, "near_atoms_angstrom": {"O251": [-0.41, -0.19], "Hf160": [0.75, 1.31, -1.51], "Hf136": [-1.2, -1.39, -1.25], "In6": [-2.1, 1.26, 0.77], "O198": [0.54, -0.62, -2.52], "O199": [-0.35, -0.84], "O81": [1.99, 2.08, -0.16], "O72": [-2.1, -1.96, 0.5], "In36": [0.17, -0.39, 2.94], "O196": [-2.89, 0.0, -0.85], "O248": [-0.9, 1.41, 2.52], "O118": [0.24, -2.88, -1.25], "O176": [0.54, 2.21], "O94": [0.53, 2.52], "In40": [3.04, -0.84, 1.23], "Hf135": [2.06, -2.06, -1.84], "O246": [3.25, -1.26], "O244": [-2.1, 2.96, -0.56], "Hf170": [2.15, 4.13, -0.17], "Hf143": [-1.68, 3.51, -2.77], "Hf167": [-1.1, 4.7, 0.31], "O209": [1.83, 4.57], "In28": [-1.44, 2.09, 4.63], "O216": [-3.46, 1.55, 4.73], "O122": [-1.17, 0.47, 6.14], "O54": [-3.3, -1.12, 5.7], "O74": [-1.5, 4.08, 5.3], "In2": [-3.35, 0.67, 6.83], "O67": [-2.47, 2.31, 7.67], "O73": [-5.24, 2.02, 6.98], "In48": [-0.76, 1.86, 8.74], "O223": [-4.84, -0.57, 7.82], "In4": [-0.13, 9.24], "O79": [-1.65, -0.03, 9.24], "O56": [0.1, -2.54, -9.37], "Hf146": [-0.26, -0.48, -10.0], "O60": [-2.19, -1.58, -10.53], "O174": [-2.58, -4.78, -9.81], "In13": [-1.27, -3.38, -10.77], "In8": [-2.72, 0.38, 11.03], "O90": [0.71, -1.37, -11.77], "In38": [2.77, -1.05, -11.61], "O185": [-0.19, -5.07, -11.22], "In1": [-0.04, -0.25, 12.82], "O84": [-2.46, -3.87, -12.41]}}, "higher_forms_without_the_electronic_search": {"HSE06": [{"eV_higher": 0.41, "new_bonds_angstrom": {"In13–O174": 2.19, "In33–O184": 2.27, "In42–O209": 2.29, "O118–Hf165": 2.3, "Hf136–O251": 2.21, "Hf138–O227": 2.48, "Hf160–O251": 2.25, "Hf168–O244": 2.51}, "broken_bonds_angstrom": {"In13–O90": 2.97, "In36–O209": 2.99, "In42–O81": 2.78, "O118–Hf154": 3.11, "O129–Hf131": 3.11, "Hf169–O183": 3.04}}], "r²SCAN": [{"eV_higher": 0.04, "new_bonds_angstrom": {"In16–O184": 2.45, "In36–O251": 2.48, "In42–O209": 2.31, "O118–Hf165": 2.41, "Hf136–O251": 2.23, "Hf138–O227": 2.5, "Hf160–O251": 2.24}, "broken_bonds_angstrom": {"In36–O209": 3.02, "O118–Hf154": 3.11}}]}}, {"charge": "−2", "formation_energy_eV": {"HSE06": 4.2, "HISS": 4.98, "r²SCAN": 2.48}, "in_HSE06": {"net_spin_moment_mu_B": 0, "atoms": [{"atom": "O251", "bonds_angstrom": {"Hf160": 2.029, "Hf136": 2.106, "In6": 2.21}, "bond_angles_degrees": [108.1, 109.0, 120.4], "iao_charge": -0.81}, {"atom": "In2", "bonds_angstrom": {"O67": 2.043, "O54": 2.113, "O223": 2.174, "O216": 2.225, "O122": 2.293, "O73": 2.344}, "iao_charge": 1.25, "iao_charge_in_the_clean_stack": 1.25}, {"atom": "O79", "bonds_angstrom": {"In8": 2.134, "In4": 2.14, "In48": 2.143}, "bond_angles_degrees": [102.7, 108.5, 120.1], "iao_charge": -0.82, "iao_charge_in_the_clean_stack": -0.79}, {"atom": "In10", "bonds_angstrom": {"O72": 2.069, "O82": 2.121, "O241": 2.122, "O77": 2.174, "O62": 2.224}, "iao_charge": 1.22, "iao_charge_in_the_clean_stack": 1.23}, {"atom": "O176", "bonds_angstrom": {"In36": 2.106, "Hf154": 2.118, "In26": 2.343}, "bond_angles_degrees": [91.4, 93.9, 170.2], "iao_charge": -0.84, "iao_charge_in_the_clean_stack": -0.84}, {"atom": "In13", "bonds_angstrom": {"O60": 2.039, "O185": 2.051, "O84": 2.097, "O56": 2.127, "O174": 2.144}, "iao_charge": 1.17, "iao_charge_in_the_clean_stack": 1.19}, {"atom": "O90", "bonds_angstrom": {"In38": 2.09, "In1": 2.122, "Hf146": 2.218}, "bond_angles_degrees": [105.1, 107.5, 109.0], "iao_charge": -0.83, "iao_charge_in_the_clean_stack": -0.81}, {"atom": "In28", "bonds_angstrom": {"O216": 2.09, "O74": 2.107, "O209": 2.111, "O248": 2.215, "O122": 2.269}, "iao_charge": 1.21, "iao_charge_in_the_clean_stack": 1.22}], "new_bonds_angstrom": {"In2–O216": 2.22, "In6–O251": 2.21, "In13–O174": 2.14, "In28–O248": 2.21, "In35–O101": 2.36, "In42–O209": 2.29, "O118–Hf165": 2.35, "Hf136–O251": 2.11, "Hf137–O196": 2.05, "Hf138–O215": 2.32, "Hf151–O196": 2.18, "Hf157–O195": 2.07, "Hf160–O251": 2.03, "Hf161–O183": 2.19, "Hf162–O172": 2.34, "Hf162–O219": 2.17, "Hf169–O218": 2.73}, "broken_bonds_angstrom": {"In2–O79": 3.0, "In10–O176": 2.65, "In13–O90": 2.97, "In28–O67": 3.33, "In36–O209": 2.79, "In42–O248": 2.72, "O118–Hf154": 2.87, "O129–Hf131": 3.57, "Hf136–O195": 3.86, "Hf137–O193": 3.47, "Hf157–O181": 3.67, "Hf160–O196": 4.03, "Hf162–O187": 3.03, "Hf169–O183": 3.38}, "largest_move_of_a_host_atom_angstrom": {"within 5 Å": 2.36, "beyond": 1.01}, "included_correction_for_periodic_images_eV": 0.09, "near_atoms_angstrom": {"O251": [-0.51, 0.34, -0.22], "Hf160": [0.73, -1.46], "Hf136": [-1.23, -1.37, -1.21], "O198": [0.52, -0.59, -2.5], "In6": [-2.22, 0.74], "O199": [2.56, -0.39, -0.8], "O81": [1.91, 0.03], "In36": [0.11, -0.42, 2.92], "O72": [-2.14, -1.96, 0.53], "O248": [-1.03, 1.31, 2.5], "O196": [-3.0, -0.03, -0.77], "O118": [0.2, -2.85, -1.24], "O176": [0.59, -2.32, 2.16], "O94": [1.99, 0.42, 2.55], "In40": [2.98, -0.94, 1.26], "Hf135": [2.02, -2.07, -1.86], "O246": [0.12, 3.36, -1.32], "O82": [-1.69, -1.37, 3.57], "In10": [-1.96, -3.04, 2.29], "Hf154": [1.26, -4.05], "O209": [0.68, 1.82, 4.49], "O241": [-0.67, -4.66, 1.81], "O77": [-3.95, -2.18, 2.38], "In28": [-1.42, 2.07, 4.54], "In26": [1.59, -2.94, 4.19], "O216": [-3.42, 4.79], "O122": [-1.15, 0.47, 6.13], "O62": [-2.95, -4.72, 3.37], "O54": [-3.28, -1.12, 5.74], "O74": [-1.39, 4.06, 5.25], "In2": [-3.31, 0.68, 6.85], "O67": [-2.44, 2.31, 7.71], "In48": [-0.72, 1.84, 8.75], "O73": [-5.21, 2.04, 7.04], "O223": [-4.82, -0.54, 7.83], "In4": [-0.1, -1.55, 9.22], "O79": [-1.63, -0.05, 9.22], "O56": [0.11, -2.5, -9.38], "Hf146": [-0.26, -0.45, -9.99], "O60": [-2.18, -1.55, -10.55], "O174": [-2.56, -4.75, -9.83], "In8": [-2.71, 0.38, 11.01], "In13": [-1.25, -3.35, -10.78], "O90": [0.7, -1.35, -11.78], "In38": [2.76, -1.02, -11.61], "O185": [-0.16, -5.02, -11.26], "In1": [-0.04, -0.24, 12.81], "O84": [-2.45, -3.85, -12.42]}}, "change of HSE06's formation energy in a cell of twice the area, eV": 0.38, "higher_forms_without_the_electronic_search": {"HSE06": [{"eV_higher": 0.23, "net_spin_moment_mu_B": 0, "new_bonds_angstrom": {"In2–O216": 2.25, "In6–O65": 2.4, "In13–O174": 2.15, "In28–O248": 2.22, "In35–O101": 2.44, "In36–O251": 2.19, "O118–Hf165": 2.51, "Hf136–O251": 2.11, "Hf137–O196": 2.07, "Hf138–O227": 2.26, "Hf148–O172": 2.48, "Hf151–O196": 2.28, "Hf157–O195": 2.09, "Hf160–O251": 2.07, "Hf161–O183": 2.2, "Hf162–O172": 2.48, "Hf162–O219": 2.16, "Hf168–O244": 2.46, "Hf169–O218": 2.51, "Hf170–O189": 2.55}, "broken_bonds_angstrom": {"In2–O79": 3.08, "In9–O94": 2.87, "In13–O90": 3.0, "In28–O67": 3.36, "In36–O114": 3.29, "In36–O209": 3.42, "In42–O81": 2.9, "In42–O248": 2.66, "O129–Hf131": 3.45, "Hf136–O195": 3.74, "Hf137–O193": 3.5, "Hf157–O181": 3.65, "Hf160–O196": 3.85, "Hf161–O172": 2.94, "Hf162–O187": 2.93, "Hf169–O183": 3.39}}], "r²SCAN": [{"eV_higher": 0.17, "net_spin_moment_mu_B": 0, "new_bonds_angstrom": {"In2–O216": 2.29, "In6–O65": 2.41, "In13–O174": 2.18, "In28–O248": 2.24, "In35–O101": 2.41, "In36–O251": 2.2, "In42–O209": 2.14, "O118–Hf165": 2.45, "Hf136–O251": 2.12, "Hf137–O196": 2.07, "Hf138–O227": 2.29, "Hf148–O172": 2.53, "Hf151–O196": 2.29, "Hf157–O195": 2.1, "Hf160–O251": 2.07, "Hf161–O183": 2.18, "Hf162–O172": 2.49, "Hf162–O219": 2.16, "Hf169–O218": 2.48, "Hf170–O189": 2.55}, "broken_bonds_angstrom": {"In2–O79": 2.98, "In9–O94": 2.74, "In13–O90": 2.84, "In28–O67": 3.38, "In36–O114": 3.25, "In36–O209": 3.4, "In42–O81": 2.86, "In42–O248": 2.58, "O129–Hf131": 3.44, "Hf136–O195": 3.74, "Hf137–O193": 3.51, "Hf154–O234": 3.17, "Hf157–O181": 3.65, "Hf160–O196": 3.83, "Hf161–O172": 2.89, "Hf162–O187": 2.92, "Hf169–O183": 3.41}}, {"net_spin_moment_mu_B": 0, "new_bonds_angstrom": {"In13–O174": 2.18, "In28–O248": 2.32, "In35–O101": 2.43, "In42–O209": 2.19, "O118–Hf165": 2.19, "Hf136–O251": 2.26, "Hf138–O227": 2.31, "Hf148–O172": 2.55, "Hf160–O251": 2.21, "Hf161–O183": 2.18, "Hf162–O172": 2.43, "Hf162–O219": 2.15, "Hf169–O218": 2.58, "Hf170–O189": 2.81}, "broken_bonds_angstrom": {"In2–O79": 2.92, "In13–O90": 2.85, "In28–O67": 3.38, "In36–O114": 3.18, "In36–O209": 3.41, "O118–Hf154": 3.15, "O129–Hf131": 3.47, "Hf137–O193": 2.97, "Hf157–O181": 3.45, "Hf160–O199": 3.0, "Hf161–O172": 2.93, "Hf169–O183": 3.43}}, {"eV_higher": 1.08, "net_spin_moment_mu_B": 0, "new_bonds_angstrom": {"In13–O174": 2.23, "In16–O184": 2.46, "In36–O251": 2.18, "In42–O209": 2.29, "O118–Hf165": 2.21, "Hf135–O251": 2.69, "Hf136–O251": 2.22, "Hf138–O227": 2.48, "Hf160–O251": 2.23}, "broken_bonds_angstrom": {"In13–O90": 2.81, "In36–O114": 3.2, "In36–O209": 3.4, "O118–Hf154": 3.24, "O129–Hf131": 3.12, "Hf157–O181": 3.2, "Hf160–O199": 2.95, "Hf169–O183": 3.12}}, {"eV_higher": 1.21, "net_spin_moment_mu_B": 0, "new_bonds_angstrom": {"In2–O216": 2.36, "In13–O174": 2.18, "In16–O184": 2.38, "In28–O248": 2.34, "In40–O251": 2.16, "In42–O209": 2.2, "O118–Hf165": 2.24, "Hf135–O251": 2.12, "Hf138–O227": 2.21, "Hf148–O172": 2.28, "Hf157–O199": 2.24, "Hf160–O251": 2.18, "Hf161–O183": 2.17, "Hf162–O172": 2.2, "Hf162–O219": 2.16, "Hf169–O218": 2.49}, "broken_bonds_angstrom": {"In2–O79": 2.8, "In13–O90": 2.84, "In28–O67": 3.21, "In36–O209": 2.83, "In42–O81": 3.09, "O118–Hf154": 2.88, "O129–Hf131": 3.46, "Hf137–O193": 3.19, "Hf138–O184": 2.92, "Hf154–O234": 3.07, "Hf157–O181": 3.19, "Hf157–O230": 2.89, "Hf160–O199": 3.81, "Hf161–O172": 3.31, "Hf162–O187": 2.85, "Hf168–O172": 2.95, "Hf169–O183": 3.48}}]}}], "to_add_to_HSE06's_formation_energies_eV": {"with O from amorphous HfO₂ that is in equilibrium with the element Hf": 5.2}, "agreement_of_the_functionals": {"formation_energies_of_one_sign": "4 of 5"}, "run_times": ["r²SCAN relaxation in our DFT code, 18 runs (250 to 251 atoms): 114 to 2,342 s each on 16 vCPUs (AMD EPYC, AMD EPYC 9755, Intel Xeon, Intel Xeon 6975P-C).", "search of the defect's forms with the learned potential PET-MAD, 2 runs (251 atoms): 293 to 459 s each on 16 vCPUs (AMD EPYC).", "r²SCAN single point with a search for lower states in our DFT code (250 atoms): 163 s on 32 vCPUs (AMD EPYC).", "r²SCAN rough single points on the proposed forms in our DFT code, 8 runs (251 atoms): 207 to 282 s each on 16 vCPUs (AMD EPYC, AMD EPYC 9755, Intel Xeon 6975P-C).", "relaxations with a learned potential, and not DFT, 10 runs (251 atoms): 5 to 20 s each on one shared H100.", "r²SCAN relaxation in our DFT code, 23 runs (250 to 251 atoms): 15 to 39 s each on one H100.", "r²SCAN single point with a search for lower states in our DFT code, 7 runs (251 atoms): 17 to 19 s each on one H100.", "HSE06 relaxation in our DFT code (250 atoms): 29 s on one H200.", "HSE06 single point with a search for lower states in our DFT code (250 atoms): 55 s on one H200.", "HSE06 relaxation in our DFT code, 13 runs (251 to 501 atoms): 23 to 378 s each on one H100.", "HSE06 single point with a search for lower states in our DFT code, 7 runs (251 atoms): 56 to 221 s each on one H100.", "HISS single point with a search for lower states in our DFT code, 5 runs (251 atoms): 70 to 101 s each on one H100.", "HISS single point with a search for lower states in our DFT code (250 atoms): 83 s on one H200.", "TASK single point with a search for lower states in our DFT code, 5 runs (251 atoms): 18 to 24 s each on one H100.", "TASK single point with a search for lower states in our DFT code (250 atoms): 154 s on 32 vCPUs (AMD EPYC).", "HSE06 relaxation in our DFT code (500 atoms): 877 s on 60 vCPUs (Intel Xeon)."]}